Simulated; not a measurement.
{"material": "amorphous Al₅₉Zr₄₁ oxide", "nominal_atomic_percent": {"Al": 21.81, "O": 63.03, "Zr": 15.16}, "how_its_cells_were_made": "The learned potential PET-MAD-S 1.6 cooled 6 melts of about 100 atoms (starting temperature 3400 to 4000 K) at 74 to 89 K/ps, with its pressure corrected to DFT's, to 45% of their starting temperature, and then to 300 K in a few ps. VASP, in r²SCAN+rVV10 without spin, then relaxed each glass's atoms and volume at 0 K. Springs kept the hot anions from pairing. So fast a quench leaves more disorder than a real glass has, and the composition may really crystallise or unmix.", "cells": 6, "density": {"method": "The volume that VASP's r²SCAN+rVV10 gave after the learned potential's quench.", "known_error": "It was 4% from the measured density (root mean square) in 45 oxide glasses and dense films.", "g_per_cm3": 4.31}, "thermal_conductivity": {"method": "Calculated by the harmonic theory of Allen and Feldman, in r²SCAN+rVV10 without spin, by our plane-wave PAW DFT code. That relaxed each cell's atoms again at its volume, to 0.003 eV/Å, and found its force constants by perturbation theory, at 500 eV and Γ. They were interpolated to 4×4×4 wavevectors, with the long-ranged forces of the Born charges. A mode's diffusivity sums its couplings to the others by the heat flux, and we gave that sum's delta function a Gaussian's standard deviation of 1.3 to 1.4 meV, which is four spacings of the lower half of the modes. The modes have Bose–Einstein statistics, and the structure is frozen at every temperature. Anharmonicity, the long free paths of sound waves, any electrons' heat and a film's interfaces are left out.", "known_error": "It usually reads low, and it failed its check on films. For about 55 bulk oxide glasses at room temperature, it gave a median 0.8 of the measured value, and 0.65 to 1.1 for eight in ten. About a quarter of those were measured as diffusivities, which we multiplied by our own heat capacities. For 19 oxide and nitride films the median was 0.8 too, but that range was 0.5 to 1.6, and it predicted the changes between one laboratory's films no better than assuming none. In–Zn and In–Ga–Zn oxides read 0.45 to 0.75, and no oxide of Hf or Zr could be checked. Other temperatures are nearly unchecked, and the cold values can be much lower still, as Si₃N₄'s was at 100 K.", "numerical_tests": "In tests on three to fourteen oxide cells each, other k-points, a higher cutoff or HSE06 moved the value at 300 K by under 2%. Twice the atoms moved Al₂O₃'s by 2%, and SiO₂'s by −1 ± 8%. VASP's force constants, with our own sum, agreed within 3% in two cells.", "at_300_k_w_per_m_k": 1.15, "its_standard_error_over_the_cells": 0.02, "by_cell_at_300_k_w_per_m_k": {"1": 1.12, "2": 1.19, "3": 1.18, "4": 1.16, "5": 1.06, "6": 1.2}, "thermal_diffusivity_at_300_k_mm2_per_s": 0.459, "by_temperature_w_per_m_k": {"100 K": 0.474, "150 K": 0.721, "200 K": 0.91, "250 K": 1.05, "300 K": 1.15, "400 K": 1.28, "500 K": 1.36, "600 K": 1.4}}, "minimum_thermal_conductivity": {"method": "Cahill and Pohl's formula, for comparison, with the speeds of sound from Voigt's averages of VASP's r²SCAN+rVV10 elastic constants. For those a learned potential proposed how the ions follow a strain.", "known_error": "For about 75 oxides and nitrides, the value at 300 K was a median 1.0 times the measured one, and 0.7 to 1.6 for eight in ten. Such cells' Young's moduli average about a fifth under the measured ones, so the speeds are probably a tenth low.", "longitudinal_and_transverse_speeds_km_per_s": [6.96, 3.72], "at_300_k_w_per_m_k": 1.3, "at_high_temperature_w_per_m_k": 1.6}, "thermodynamics": {"method": "Our harmonic sums over the same r²SCAN+rVV10 modes of our DFT code, at constant volume.", "known_error": "They weren't checked against measurements. They leave out anharmonicity, expansion, the glass transition and the configurational entropy.", "heat_capacity_j_per_g_k": {"100 K": 0.189, "150 K": 0.319, "200 K": 0.429, "250 K": 0.516, "300 K": 0.582, "400 K": 0.67, "500 K": 0.721, "600 K": 0.753}, "vibrational_entropy_at_300_k_j_per_k_and_mole_of_atoms": 15.5, "zero_point_energy_mev_per_atom": 80.8}, "vibrations": {"method": "Our sums over the same harmonic r²SCAN+rVV10 modes and Allen–Feldman diffusivities of our DFT code, with the cells pooled. A participation ratio is 1 where all atoms share a mode's energy equally.", "known_error": "They weren't checked against measurements. In four cells of various glasses, VASP's wavenumbers agreed within about 5 cm⁻¹ (root mean square). So small a cell describes the lowest band poorly, and overstates a localised mode's participation ratio.", "columns": ["per cent of the modes", "their mean diffusivity in mm²/s", "per cent of the conductivity at 300 K", "their mean participation ratio at Γ", "per cent of the infrared intensity at Γ, by the Born charges of every cell"], "by_wavenumber_per_cm": {"0 to 100": [3.8, 0.95, 11.3, 0.22, 0.7], "100 to 200": [13.4, 0.566, 22.8, 0.34, 3.8], "200 to 300": [16.0, 0.483, 21.5, 0.45, 10.7], "300 to 400": [14.9, 0.431, 16.1, 0.47, 15.7], "400 to 500": [14.3, 0.391, 12.1, 0.42, 19.3], "500 to 600": [12.3, 0.344, 7.7, 0.39, 20.3], "600 to 700": [9.5, 0.297, 4.2, 0.34, 13.6], "700 to 800": [8.4, 0.283, 2.8, 0.27, 8.9], "800 to 900": [6.2, 0.243, 1.4, 0.17, 5.9], "900 to 1000": [1.1, 0.16, 0.1, 0.06, 1.0], "1000 to 1100": [0.1, 0.025, 0.0, 0.02, 0.1]}}, "dielectric_response": {"method": "Perturbation theory in r²SCAN+rVV10 by our DFT code, on a shifted 2×2×2 mesh, with the ions' part from the harmonic modes at Γ. One soft mode can dominate that part in a cell, so these are medians over every cell.", "known_error": "These weren't themselves checked against measurements. In 356 oxide cells both constants were a median 2% above those of a method in VASP, whose static constant erred by about 25% against measured oxides. That one was 1.6 to 1.8 times too high for five of nine films with much La or Zr, and only 0.4 to 0.6 of the four highest measured constants, those of Nb₂O₅, SrTa₂O₆, LaLuO₃ and a bismuth borate.", "electronic_dielectric_constant": 3.72, "static_dielectric_constant": 16.1, "mean_born_charges_e": {"Al": 2.95, "O": -2.19, "Zr": 4.85}}, "run_times": ["r²SCAN+rVV10 relaxation, perturbation theory with a field and Allen–Feldman sums in our DFT code, 6 runs (100 to 103 atoms): 373 to 457 s each on 16 vCPUs (AMD EPYC)."]}